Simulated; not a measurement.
{"formula": "KCu2InF8", "space_group": "I422", "property": "band gap", "method": {"name": "HSE06, without phonons or spin–orbit coupling", "program": "dft", "known_error": "In our tests on 44 magnetic insulators of 3d metals, HSE06 missed the measured gap, mostly an edge of absorption, by 0.7 eV on average, and was usually too wide."}, "notes": ["Whether the gap is direct is judged in the zone of the magnetic cell, which is twice as large as the crystal's primitive cell and folds its bands.", "Excitations within a partly filled d shell can absorb light far below this gap.", "HSE06 with spin–orbit coupling isn't set up here for magnets.", "Spin–orbit coupling, which is left out, may change this gap.", "The remaining notes are on the crystal's structure and ground state.", "r²SCAN can choose the wrong magnetic order, or give one to a crystal that really has none."], "structure": {"cell": {"a": 5.578, "c": 9.972}, "sites": [["K", "2a", 0, 0, 0], ["Cu", "4d", 0, 0.5, 0.25], ["In", "2b", 0, 0, 0.5], ["F", "16k", 0.1426, 0.297, 0.6208]], "relaxed_in": "r²SCAN", "starting_structure": "a calculated one, made by putting other elements into a structure from the Materials Project or the Crystallography Open Database and relaxing it with the learned potential PET-OMat"}, "values": {"band_gap_eV": 5.46, "gap_type": "indirect, but nearly direct", "least_direct_gap_eV": 5.49, "band_gap_with_spin_orbit_eV": null, "sizes_of_the_largest_moments_within_atomic_spheres_μB": {"Cu": 0.81}}, "ground_state": {"method": "r²SCAN", "program": "dft", "energy_above_hull_meV_per_atom": 32, "band_gap_eV": 2.33, "magnetic_order": "antiferromagnetic"}, "run_times": {"this_property": ["HSE06 single point with band energies (24 atoms, 32 k-points, bands at 2 k-points, spin-polarised): 93 s on 16 vCPUs (Intel Xeon)."]}}